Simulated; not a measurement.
{"formula": "Cu2BrCl", "space_group": "I-42d", "property": "relaxed structure and formation energy", "method": {"name": "r²SCAN", "program": "dft", "known_error": "On oxides and halides in our tests, it missed measured formation enthalpies by 0.07 eV per atom and volumes by 1% on average. Its competing phases and elements may have used any of our builds. Put on one zero, their energies agreed within 0.13 meV per atom in nine of ten, but about one magnetic run in fifty ended in another state."}, "notes": ["A learned potential took the relaxation's first steps, and DFT finished it. No distortion of lower symmetry was looked for, except any that an order of spins or orbitals brings, so the crystal may be unstable against one.", "The hull is built from a list of measured and predicted phases of these elements, in the same method. Most of those were relaxed by a learned potential and then loosely by DFT, which in a few left the potential's cell as it was.", "In our tests the cohesive energies of 22 transition metals missed by 0.4 eV per atom on average, and a compound carries its elements' errors in proportion.", "The formation energy is relative to fcc Cu, solid Br₂ and Cl₂ molecules.", "r²SCAN binds monovalent Cu in halides too weakly against divalent Cu and the metal, by 0.3 to 0.5 eV for each Cu atom in our tests against measurement. So it makes the real CuCl, CuBr and CuI unstable, and halides with less Cu too stable.", "r²SCAN puts Cu's and Ag's filled d levels too high, so such a compound's gap is typically 1 to 2 eV too narrow, and can close."], "structure": {"cell": {"a": 5.492, "c": 11.058}, "sites": [["Cu", "8d", 0.2721, 0.25, 0.125], ["Br", "4a", 0, 0, 0], ["Cl", "4b", 0, 0, 0.5]], "relaxed_in": "r²SCAN", "before_relaxation": {"source": "a calculated one from the Alexandria database", "space_group": "I-42d", "cell": {"a": 5.553, "c": 11.151}, "sites": [["Cu", "8d", 0.2702, 0.25, 0.125], ["Br", "4a", 0, 0, 0], ["Cl", "4b", 0, 0, 0.5]]}}, "values": {"formation_energy_eV_per_atom": -0.44, "energy_above_hull_meV_per_atom": 53, "cohesive_energy_eV_per_atom": 3.04, "band_gap_eV": 0.95, "gap_is_direct": true, "least_direct_gap_eV": 0.95, "density_g_per_cm3": 4.83, "volume_Å3_per_atom": 20.85, "magnetic_order": "none", "dimensions_of_bonding": 3, "is_polar": false, "nearest_neighbours_Å": {"Cu–Cl": 2.32, "Cu–Br": 2.46}, "neighbours": {"Cu": "2 Cl at 2.32 Å and 2 Br at 2.46 Å [CuCl₂Br₂ tetrahedron, angles 105 to 115°]", "Br": "4 Cu at 2.46 Å", "Cl": "4 Cu at 2.32 Å"}, "shortest_distances_of_other_pairs_Å": {"Cu–Cu": 3.72}, "lowest_mixture_of_other_formulas": [{"formula": "Cu3Br4", "space_group": "P-43m", "share_of_atoms": 0.438, "formation_energy_eV_per_atom": -0.432, "structure_is_from": "OQMD"}, {"formula": "Cu3Cl4", "space_group": "I-42m", "share_of_atoms": 0.438, "formation_energy_eV_per_atom": -0.693, "structure_is_from": "OQMD"}, {"formula": "Cu", "share_of_atoms": 0.125}], "energy_above_that_mixture_meV_per_atom": 53}, "notes_on_the_results": {"notes": ["Through its 2 Br and 2 Cl, Cu shares corners with 12 Cu (Cu–Cl/Br–Cu 107 to 111°).", "Another structure of this formula, one from the Materials Project in space group R-3m, lies 151 meV per atom above the crystal.", "No lower state came from starting with parallel or opposed spins.", "The band gap is direct, at Γ."]}, "run_times": {"relaxation_and_ground_state": ["The learned potential PET-MAD, first guess at the structure, which DFT may not use (8 atoms): 10 s on 4 vCPUs (AMD EPYC).", "r²SCAN single point, 5 runs (8 atoms): from 11 s (75 k-points, spin-polarised) to 16 s (75 k-points, spin-polarised, light settings) on 4 vCPUs (Intel Xeon), summing to 65 s.", "r²SCAN relaxation (8 atoms, 147 k-points, 4 steps): 14 s on 4 vCPUs (Intel Xeon).", "r²SCAN single point with band energies, 2 runs (8 atoms, 147 k-points): 13 s (bands at 3 k-points) and 42 s (bands at 90 k-points) on 4 vCPUs (Intel Xeon).", "Together these used 9.6 vCPU-minutes."]}}